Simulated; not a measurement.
{"formula": "MnCrSe4", "space_group": "P2/m", "property": "Bader charges", "method": {"name": "r²SCAN+rVV10, with Bader's analysis of the density", "program": "our DFT code", "known_error": "In our tests on over 100 crystals, our DFT code's and VASP's mean charges of an element differed by 0.01 e in the median, and by about 0.3 e at most, in perchlorates, where our DFT code's match a calculation with all the electrons."}, "notes": ["A Bader charge is not an oxidation state: in a salt it's usually smaller, and in an alloy it also counts how the atoms share the space.", "Our own script averages the atoms' charges, and gives any maximum of the density on a bond between two like atoms of a non-metal or metalloid to those atoms.", "Electrons between the atoms, as in an electride, count as an atom's unless the density has a maximum there.", "The remaining notes are on the crystal's structure and ground state.", "Without a U, r²SCAN+rVV10 can turn an insulating sulfide or selenide with moments into a metal, as r²SCAN did GaV₄S₈ in our tests, though most such metals had no gap in HSE06 either.", "r²SCAN+rVV10 can give a metal moments that are too large, or that the real one lacks, and can choose the wrong order."], "structure": {"cell": {"a": 5.651, "b": 3.551, "c": 6.134, "beta": 90.24}, "sites": [["Mn", "1a", 0, 0, 0], ["Cr", "1f", 0, 0.5, 0.5], ["Se", "2m", 0.2512, 0, 0.3331], ["Se", "2n", 0.247, 0.5, 0.8366]], "relaxed_in": "r²SCAN+rVV10", "starting_structure": "a calculated one from the Alexandria database"}, "values": {"mean_charges_e": {"Mn": 1.12, "Cr": 1.21, "Se": -0.58}, "mean_basin_volumes_Å3": {"Mn": 10.2, "Cr": 10.2, "Se": 25.7}}, "ground_state": {"method": "r²SCAN+rVV10", "program": "our DFT code", "energy_above_hull_meV_per_atom": 1, "magnetic_order": "ferromagnetic"}, "run_times": {"this_property": ["Our DFT code, r²SCAN+rVV10 single point with Bader charges (6 atoms, 768 k-points, spin-polarised): 46 s on 16 vCPUs (AMD EPYC)."]}}